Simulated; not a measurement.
{"material": "amorphous Sb₅₅Ge₈S₃₇", "nominal_atomic_percent": {"Ge": 8.0, "S": 37.0, "Sb": 55.0}, "how_its_cells_were_made": "A learned potential (a NEP) cooled 6 melts of about 100 atoms (starting temperature 1200 K) at 0.7 K/ps, under 0.3 GPa, and another, PET-MAD, annealed them. VASP, in r²SCAN+rVV10 without spin, then relaxed each glass's atoms and volume at 0 K. The melts were cooled under a load, which was chosen to bring six trial glasses near their measured densities. So fast a quench leaves more disorder than a real glass has, and the composition may really crystallise or unmix.", "cell": "Number 5 of 6. One cell's values scatter about the glass's.", "atoms_in_the_cell": {"Ge": 8, "S": 36, "Sb": 54}, "structure": {"method": "A learned potential's quench, last relaxed in r²SCAN+rVV10 by our DFT code.", "cubic_cell_side_angstrom": 14.247, "positions_angstrom": {"Ge": [[10.48, 0.47, 2.34], [11.32, 12.37, 7.65], [2.65, 13.3, 7.04], [0.65, 12.62, 14.14], [3.84, 13.5, 9.19], [9.37, 7.97, 10.75], [2.87, 1.14, 10.59], [12.82, 7.97, 12.04]], "S": [[4.54, 3.29, 14.12], [4.79, 13.4, 1.76], [13.52, 6.24, 6.52], [5.51, 8.36, 2.54], [10.38, 2.36, 3.85], [3.66, 2.97, 9.49], [13.12, 7.16, 9.98], [13.28, 13.52, 7.64], [6.86, 10.78, 0.28], [9.65, 13.13, 13.62], [7.28, 8.29, 11.61], [12.85, 0.01, 2.74], [1.37, 12.15, 1.97], [2.64, 12.43, 13.08], [11.58, 6.41, 3.39], [13.34, 3.54, 1.97], [13.42, 11.22, 13.32], [5.73, 0.3, 8.44], [2.02, 6.93, 4.15], [12.37, 10.7, 2.72], [4.14, 13.11, 5.34], [10.3, 6.58, 7.29], [8.81, 2.15, 11.9], [3.31, 3.21, 3.53], [14.02, 0.34, 13.8], [10.67, 12.75, 5.43], [2.14, 4.62, 7.01], [10.71, 1.79, 0.4], [2.78, 6.95, 13.2], [11.28, 2.48, 7.17], [6.51, 4.91, 2.42], [6.5, 13.65, 12.26], [7.23, 11.36, 7.1], [1.59, 1.04, 6.73], [0.67, 1.53, 10.22], [6.58, 2.61, 5.1]], "Sb": [[9.0, 1.75, 7.54], [0.53, 8.81, 3.62], [5.48, 5.19, 7.95], [11.41, 0.68, 10.93], [8.01, 4.41, 9.17], [1.52, 1.91, 0.28], [3.55, 2.59, 6.95], [9.53, 13.63, 9.23], [6.61, 7.12, 6.19], [1.3, 11.02, 6.95], [0.71, 9.2, 13.15], [2.12, 7.84, 8.27], [0.14, 5.01, 10.13], [13.74, 7.74, 1.12], [9.88, 5.4, 11.4], [13.95, 4.11, 12.83], [3.92, 0.99, 13.2], [8.78, 5.36, 5.75], [9.37, 8.74, 8.11], [5.03, 6.32, 3.86], [2.09, 1.07, 3.04], [4.25, 11.17, 10.39], [11.67, 3.22, 9.46], [7.43, 7.74, 14.0], [3.62, 9.39, 6.32], [6.61, 2.54, 10.81], [2.89, 5.25, 11.36], [12.86, 12.39, 4.43], [4.4, 7.11, 9.81], [5.67, 9.82, 8.29], [8.38, 0.96, 4.72], [13.74, 2.12, 3.93], [9.17, 6.82, 3.27], [7.98, 11.73, 12.47], [1.4, 5.6, 0.51], [10.19, 8.51, 0.28], [1.56, 10.3, 9.74], [10.85, 3.92, 1.7], [8.05, 0.77, 13.79], [11.85, 5.89, 13.54], [7.02, 12.35, 2.17], [13.82, 13.57, 10.07], [5.64, 2.66, 2.79], [9.18, 9.43, 4.48], [8.34, 5.0, 13.77], [6.37, 10.1, 4.13], [9.97, 10.77, 2.07], [10.85, 9.79, 11.99], [6.32, 13.48, 6.35], [12.42, 7.99, 5.22], [12.01, 9.9, 8.26], [0.77, 5.02, 5.04], [3.55, 11.46, 0.97], [5.75, 4.71, 12.5]]}}, "density": {"method": "The volume that VASP's r²SCAN+rVV10 gave after the learned potential's quench.", "known_error": "It was about 4% under the measured density in 32 chalcogenide glasses and films.", "g_per_cm3": 4.77}, "thermal_conductivity": {"method": "Calculated by the harmonic theory of Allen and Feldman, in r²SCAN+rVV10 without spin, by our plane-wave PAW DFT code. That relaxed the cell's atoms again at its volume, to 0.003 eV/Å, and found its force constants by perturbation theory, at 300 eV and Γ. They were interpolated to 4×4×4 wavevectors. The long-ranged forces of the Born charges are left out in this cell, and the levels there are smeared by 0.05 eV. A mode's diffusivity sums its couplings to the others by the heat flux, and we gave that sum's delta function a Gaussian's standard deviation of 0.43 meV, which is four spacings of the lower half of the modes. The modes have Bose–Einstein statistics, and the structure is frozen at every temperature. Anharmonicity, the long free paths of sound waves, any electrons' heat and a film's interfaces are left out.", "known_error": "It usually reads low, and it failed its check on changes. For about 35 chalcogenide glasses and films at room temperature, it gave a median of about 0.75 of the measured value, and 0.6 to 1.15 for eight in ten. Most bulk selenides read about 0.7, as did Ge₂Sb₂Te₅, the best-measured film, while one laboratory's films and two Te-rich glasses mostly read high. It followed the changes among bulk Ge–Ga–Se glasses, but among like tellurides it did worse than assuming none. Other temperatures are unchecked, and many such glasses soften or crystallise below 600 K.", "at_300_k_w_per_m_k": 0.159, "along_x_y_and_z_at_300_k_w_per_m_k": [0.165, 0.167, 0.146], "by_temperature_w_per_m_k": {"100 K": 0.144, "150 K": 0.152, "200 K": 0.156, "250 K": 0.158, "300 K": 0.159, "400 K": 0.16, "500 K": 0.161, "600 K": 0.161}, "notes_on_the_results": {"cautions": ["Its response to a field was very uneven, or off by over 10% by the program's estimate, so it was run again without the field."]}}, "run_times": ["r²SCAN+rVV10 relaxation, perturbation theory with a field and Allen–Feldman sums in our DFT code (98 atoms): 814 s on 16 vCPUs (AMD EPYC).", "r²SCAN+rVV10 relaxation, perturbation theory and Allen–Feldman sums in our DFT code (98 atoms): 714 s on 16 vCPUs (AMD EPYC)."]}